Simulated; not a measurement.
{"formula": "Ba2Cu2PtO6", "space_group": "Cm", "property": "electric field gradients and quadrupole couplings", "method": {"name": "r²SCAN+U (U = 3 eV on Cu)", "program": "dft", "known_error": "In our tests on 74 crystals, none a known magnet or with a U, 83 quadrupole couplings lay typically 10% from the measured ones, but small ones can be far off, and in four salts with nearly degenerate d orbitals Fe's Mössbauer splittings were mostly 1.6 to 3 times too large."}, "notes": ["The gradients are for atoms at rest. Vzz is the tensor's principal value of largest size. A coupling is the size of eQVzz/h, for the isotope's tabulated quadrupole moment Q (Stone, IAEA, INDC(NDS)-0833, 2021). A site's number counts its element's sites in the structure's order.", "Spin–orbit coupling is left out, which can move the gradients at and beside Pt. In our tests it moved some heavy elements' by next to nothing, and Bi's in Bi₂Se₃ by over half.", "The gradients are those of the magnetic state, whose order, uneven filling of the orbitals or slight distortion can give a site a gradient or an asymmetry that the structure's symmetry forbids. Where it makes a site's atoms differ, the largest is given. An NQR line leaves out the hyperfine field of that order, which would split it.", "The remaining notes are on the crystal's structure and ground state.", "The crystal's structure is within 0.1 Å of space group C2/m.", "In our tests on ten oxides and oxychlorides of divalent Cu, the gap in r²SCAN with a U missed measured ones by 0.4 eV on average, and was from 1.0 too narrow to 0.4 too wide.", "With spin–orbit coupling a gap in r²SCAN+U is usually too narrow, so it needn't be nearer the real one than the gap without.", "r²SCAN+U can choose the wrong magnetic order, or give one to a crystal that really has none.", "Where Cu is beyond divalent, the gap and the moments can be false: r²SCAN with a U gave both to LaCuO₃, whose films are paramagnetic metals (Wang et al., arXiv:2504.07369, 2025).", "With a U, an order of the d orbitals can distort a crystal far more than it really does."], "caution": "Some of these results are doubtful; see the notes after them.", "values": {"sites": {"Ba1": {"Vzz_1e21_V_per_m2": 4.01, "asymmetry": 0.89, "isotope": "137Ba", "quadrupole_coupling_size_MHz": 22.9, "highest_NQR_line_MHz": 12.8}, "Ba2": {"Vzz_1e21_V_per_m2": 3.92, "asymmetry": 0.57, "isotope": "137Ba", "quadrupole_coupling_size_MHz": 22.4, "highest_NQR_line_MHz": 11.8}, "Cu1": {"Vzz_1e21_V_per_m2": 5.13, "asymmetry": 0.89, "Vzz_axis": "at 66° to its shortest bond (to O)", "isotope": "63Cu", "quadrupole_coupling_size_MHz": 27.3, "highest_NQR_line_MHz": 15.4}, "Cu2": {"Vzz_1e21_V_per_m2": 5.55, "asymmetry": 0.23, "Vzz_axis": "at 74° to its shortest bond (to O)", "isotope": "63Cu", "quadrupole_coupling_size_MHz": 29.5, "highest_NQR_line_MHz": 14.9}, "Pt": {"Vzz_1e21_V_per_m2": null}, "O1": {"Vzz_1e21_V_per_m2": 10.6, "asymmetry": 0.37, "isotope": "17O", "quadrupole_coupling_size_MHz": 6.58, "highest_NQR_line_MHz": 1.93}, "O2": {"Vzz_1e21_V_per_m2": 12.2, "asymmetry": 0.68, "isotope": "17O", "quadrupole_coupling_size_MHz": 7.55, "highest_NQR_line_MHz": 2.11}, "O3": {"Vzz_1e21_V_per_m2": 10.5, "asymmetry": 0.49, "isotope": "17O", "quadrupole_coupling_size_MHz": 6.53, "highest_NQR_line_MHz": 1.88}, "O4": {"Vzz_1e21_V_per_m2": 11.4, "asymmetry": 0.67, "isotope": "17O", "quadrupole_coupling_size_MHz": 7.04, "highest_NQR_line_MHz": 1.97}}}, "structure": {"cell": {"a": 10.114, "b": 5.859, "c": 6.235, "beta": 120.88}, "sites": [["Ba", "2a", 0, 0, 0], ["Ba", "2a", 0.4375, 0, 0.3269], ["Cu", "2a", 0.6322, 0, 0.8928], ["Cu", "2a", 0.8057, 0, 0.4331], ["Pt", "2a", 0.2211, 0, 0.6635], ["O", "2a", 0.4498, 0, 0.8884], ["O", "2a", 0.9881, 0, 0.4278], ["O", "4b", 0.2129, 0.2255, 0.4152], ["O", "4b", 0.2338, 0.2298, 0.9159]], "relaxed_in": "r²SCAN+U (U = 3 eV on Cu)", "starting_structure": "a calculated one from the Alexandria database"}, "ground_state": {"method": "r²SCAN+U", "program": "dft", "energy_above_hull_meV_per_atom": 121, "magnetic_order": "antiferromagnetic"}, "notes_on_the_results": {"notes": ["In 10²¹ V/m², Vzz comes out as +1.88 (asymmetry 0.49) at Pt. That isn't given as a value, since it's what is left of large parts that cancel, on which our codes have disagreed.", "By Löwdin's projections, Cu1's d orbitals hold 9.40 electrons, and dxy + dx²−y² − (dxz + dyz)/2 − dz² is −0.28, with z along the axis of Vzz; Cu2's d orbitals hold 9.39 electrons, and dxy + dx²−y² − (dxz + dyz)/2 − dz² is −0.19, with z along the axis of Vzz. These counts move charge from anions to cations, so they compare only between sites with like neighbours, and to about 0.03 electron. A positive imbalance makes Vzz more positive, but uneven p orbitals, which aren't counted, often outweigh it.", "Where the asymmetry is near 1, Vzz's sign and axis say little.", "The remaining notes are on the crystal's structure and ground state.", "The crystal's relaxation began in space group R-3m with 11 atoms in the primitive cell, and didn't keep that symmetry.", "The electrons with a U may settle in several states, and this is the lowest that a search found in this cell."]}, "run_times": {"this_property": ["r²SCAN+U single point with electric field gradients (22 atoms, 144 k-points, spin-polarised): 72 s on 16 vCPUs (AMD EPYC).", "r²SCAN+U single point (22 atoms, 144 k-points, spin-polarised): 96 s on 16 vCPUs (AMD EPYC).", "Together these used 45 vCPU-minutes."]}}